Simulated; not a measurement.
{"formula": "CrFe2SnC", "space_group": "C2/m", "property": "altermagnetism and spin splitting", "method": {"name": "r²SCAN", "program": "dft", "known_error": "Its classing of a given order agreed with a second analysis for all 137 antiferromagnets in our tests, so it is as sure as the calculated order and structure."}, "notes": ["The values leave out spin–orbit coupling.", "The remaining notes are on the crystal's structure and ground state.", "r²SCAN puts the magnetic metals Cr, Fe and Co too low in energy beside many of their compounds, so one that has been made can seem unstable, most of all where that element is among its competing phases. r²SCAN puts grey tin, the reference for Sn, about 0.1 eV per atom too far below white tin, the metal (against the real difference in Mehl et al., arXiv:2010.07168). So a metal's formation energy can be about 0.1 eV too high for each Sn atom, as our fit to measured intermetallics also finds, with a wide scatter. That changes its energy above the hull only where elemental Sn is a competing phase.", "r²SCAN can give a metal moments that are too large, or that the real one lacks, and can choose the wrong order."], "structure": {"cell": {"a": 5.719, "b": 5.438, "c": 4.095, "beta": 92.19}, "sites": [["Cr", "2a", 0, 0, 0], ["Fe", "4f", 0.25, 0.25, 0.5], ["Sn", "2b", 0, 0.5, 0], ["C", "2c", 0, 0, 0.5]], "relaxed_in": "r²SCAN", "starting_structure": "a calculated one from the Alexandria database"}, "values": {"is_altermagnet": false, "largest_spin_moment_within_a_sphere_μB": 2.4}, "ground_state": {"method": "r²SCAN", "program": "dft", "energy_above_hull_meV_per_atom": 130, "magnetic_order": "antiferromagnetic"}, "notes_on_the_results": {"notes": ["In the calculated order, spins are parallel out to 2.80 Å, and opposed in all of the Fe–Fe pairs at 2.86 Å and in all of the Cr–Fe pairs at 2.88 Å. The real crystal's pattern can be another.", "It isn't an altermagnet, since a translation takes one spin's atoms to the other's, which makes the two spins' bands the same at every k-point. None of the orders that were searched is one.", "The remaining notes are on the crystal's structure and ground state.", "The crystal's relaxation began in space group P4/mmm with 5 atoms in the primitive cell, and didn't keep that symmetry."]}}